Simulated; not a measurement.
{"formula": "Co2Ge3Te3", "space_group": "R-3", "property": "spin–orbit splittings at the band edges", "method": {"name": "r²SCAN with spin–orbit coupling", "program": "dft", "known_error": "In our tests on 11 semiconductors with no atom heavier than tellurium, r²SCAN's split-off energies were typically 5% under the measured ones (in Carrier and Wei, arXiv:cond-mat/0403409), while its gaps are usually too narrow, and its spin splittings have had only one test against measurement (Sakano et al., arXiv:1205.3005)."}, "notes": ["The bands, and so the gap, were made self-consistent with spin–orbit coupling, with no atom moved.", "The crystal has an inversion, which with time reversal keeps every level twofold, so no band's spins are split.", "Coordinates of k are in the reciprocal axes of the conventional cell."], "caution": "The crystal's structure or ground state is in some doubt; see the notes after the results.", "values": {"r²SCAN_gap_without_the_coupling_eV": 0.71, "r²SCAN_gap_with_the_coupling_eV": 0.69, "valence_top_at": "Γ", "conduction_bottom_at": "near k = (0.37, −0.17, 0.6)", "valence_spin_splitting_meV": 0, "valence_spin_splitting_coefficient_α_eV_Å": 0, "conduction_spin_splitting_meV": 0, "conduction_spin_splitting_coefficient_α_eV_Å": 0}, "measured": ["Measured: band gap 0.77 eV (n-type)."], "structure": {"cell": {"a": 12.328, "c": 15.104}, "sites": [["Co", "6c", 0, 0, 0.2444], ["Co", "18f", 0.0013, 0.499, 0.2472], ["Ge", "18f", 0.0052, 0.8407, 0.1609], ["Ge", "18f", 0.0509, 0.782, 0.4488], ["Te", "18f", 0.018, 0.1791, 0.3344], ["Te", "18f", 0.0545, 0.601, 0.6014]], "relaxed_in": "r²SCAN", "starting_structure": "a calculated one from the Materials Project"}, "ground_state": {"method": "r²SCAN", "program": "dft", "energy_above_hull_meV_per_atom": 0, "magnetic_order": "none"}, "notes_on_the_results": {"notes": ["Without the coupling, neither edge is a threefold level that lies clear of the other bands, so no split-off energy is given.", "The remaining notes are on the crystal's structure and ground state.", "Without spin–orbit coupling, a narrow gap in r²SCAN of a compound of Sb, Te, Hg or Tl can be too wide as well as too narrow."]}, "run_times": {"this_property": ["r²SCAN+SOC single point with band energies (32 atoms, 3×3×3 k-mesh, with a search for the band edges over many further k-points): 62 s on 16 vCPUs (AMD EPYC)."]}}